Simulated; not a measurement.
{"subject": "Segregation of Sb in place of Si to the coincidence interface of B20 CoSi(001) with O-terminated α-quartz SiO2(0001)", "series": ["Guests in place of Si at the coincidence interface of B20 CoSi(001) with O-terminated α-quartz SiO2(0001), in which the guest changes", "Sb in place of Si at the interfaces of CoSi (B20), in which the other material or the faces that meet changes"], "method": "Plane-wave PAW r²SCAN, at a cutoff of 540 eV, with no spin–orbit coupling, zero-point energy or entropy. The periodic cell has 281 sites and one guest for every 1.54 nm² of the interface, 8.8 Å from its images. Its size is fixed, and its second interface, whose atoms are held, is 11.4 Å away across the CoSi. The learned potential PET-MAD proposed forms at the interface from 100 starts. r²SCAN relaxed 7 of those forms, mostly the likeliest to be lowest. The perfect crystal, in a cell of 128 sites, was searched likewise. Throughout, the perfect crystal included, the guest replaces one Si atom. It may prefer another sort of site, which isn't compared here. A guest beside a vacancy wasn't tried, and a large one may lie lower there. Nor was it tried on the sites of the SiO2 or inside that, where it may lie lower. Relaxations ran to 0.015 eV/Å, looser than the program's default, on 3 k-points with a Gaussian smearing of 0.25 eV. Each energy is a single point on 18 k-points, at a smearing of 0.15 eV, with a search for lower electronic states, extrapolated to no smearing. In those the program solves a few k-points and interpolates to the rest, which isn't its default, and the search's trials take a coarser mesh. The other cells' meshes are about as dense. The other methods are such single points on r²SCAN's lowest structures, scaled to their own volume of CoSi: PBEsol (510 eV, lengths × 1.0007) and RPBE (510 eV, lengths × 1.0174). Neighbours are an element's atoms up to 1.25 times as far as its nearest. A segregation energy is a form's energy less that of the guest's lowest form in the perfect crystal, so a negative one means that the interface binds it. Whether the guest would dissolve or precipitate isn't tested.", "known_errors": "In our tests on 6 cases at interfaces, twice the area moved the lowest segregation energy by 0.04 eV on average (8% of the mean size, and at most 0.11 eV), and the change in the work of separation by 0.07 eV on average (8% of the mean size, and at most 0.18 eV). Harder searches on other potentials found a form over 0.05 eV lower, in the bulk or at the interface, in none of 20 random cases, and on the faces in 4 of 20. None of those tests had a compound wire or SiO2. ", "lab_check": "Too few measurements could be compared to pass or fail our segregation energies at interfaces. Against the only one, a loosely measured enthalpy at Al's interface with Al₂O₃, r²SCAN bound the guest too weakly, by 57% of the measured size.", "clean_interface": {"method": "r²SCAN", "surface_cells_of_wire_and_partner": [8, 7], "angle_between_their_shortest_lattice_vectors_deg": 0.0, "wire_strain_percent": 0, "partner_principal_strains_percent": [2.9, 1.8], "wire_thickness_A": 11.4, "partner_thickness_A": 11.0, "wire_atoms_in_a_full_layer": 32, "wire_atoms_added_at_the_interface": 2, "wires_outer_layers": [{"atoms": 34, "spacing_from_the_partners_first_layer_A": 1.99}], "pairs_across_the_interface": {"Co-O": {"shortest_A": 1.89, "within_2.3_A": {"pairs_per_nm2": 2.6, "mean_A": 2.13}}, "Co-Si": {"shortest_A": 3.05}, "Si-O": {"shortest_A": 1.63, "within_2.12_A": {"pairs_per_nm2": 9.1, "mean_A": 1.69}}, "Si-Si": {"shortest_A": 2.9}}, "work_of_separation_J_m2": 4.88, "parted_face": "The faces keep the interface's own arrangement or number of atoms, so they aren't both perfect.", "work_of_adhesion_against_a_perfect_face_J_m2": 4.32, "work_of_parting_one_layer_within_the_wire_J_m2": 3.19, "bonds_that_the_partners_bare_face_formed_A": {"O-O": [1.45, 1.45, 1.46, 1.61]}, "partner": "Every layer of it has distorted, by 0.24 to 0.76 Å.", "doubts": ["Some of these results are doubtful; see the notes after them."], "found_by": "learned potentials' searches over translations and the number of the wire's formula units, with the lowest forms relaxed in r²SCAN. The orientation and termination were chosen, and the interface was kept sharp.", "antisites": "The clean interface already has Si on a site of the crystal's Co (0.2 Å from the plane) and Co on a site of the crystal's Si (1.7 Å from the plane). Sites here are named by their atoms in the clean cell. So a guest or vacancy in such an atom's place is really on the other sublattice, and its binding includes that antisite's removal, while the other element in its place restores the crystal's order.", "notes_on_the_results": {"doubts": ["It has an electronic state 2.21 eV a cell below the one in which it was relaxed."]}}, "doubts": ["Some of these results are doubtful; see the notes after them."], "in_the_perfect_crystal": [{"form": "in place of Si", "r²SCAN": {"site_without_the_guest": {"neighbours": "7 Co at a mean 2.35 Å and 6 Si at a mean 2.71 Å", "Voronoi_volume_A3": 10.6}, "guest_to_neighbours_A": {"Co": [2.4, 2.41, 2.41, 2.41, 2.47, 2.47, 2.47], "Si": [2.79, 2.79, 2.79, 2.79, 2.79, 2.79]}, "guest_Voronoi_volume_A3": 11.7, "largest_move_of_the_host_A": 0.11, "guest_Bader_charge_e": 0.37, "guest_Hirshfeld_moment_muB": 0.0}, "PBEsol": {"guest_Hirshfeld_moment_muB": 0.0}, "RPBE": {"guest_Hirshfeld_moment_muB": 0.0}}], "at_the_interface": [{"form": "in place of Si, 1.2 Å from the plane", "such_places_per_nm2": 0.65, "r²SCAN": {"site_without_the_guest": {"neighbours": "5 Co at a mean 2.32 Å, 1 O at a mean 2.46 Å and 3 Si at a mean 2.62 Å", "Voronoi_volume_A3": 13.6}, "guest_off_that_site_A": 0.47, "guest_to_neighbours_A": {"Co": [2.49, 2.49, 2.58, 2.62, 2.66], "Si": [2.82, 2.94, 3.32, 3.46], "O": [2.99, 3.21, 3.5]}, "guest_Voronoi_volume_A3": 19.9, "largest_move_of_the_host_A": 1.05, "guest_Bader_charge_e": 0.25, "guest_Hirshfeld_moment_muB": 0.04, "segregation_energy_eV": -2.38}, "PBEsol": {"guest_Hirshfeld_moment_muB": 0.0}, "RPBE": {"guest_Hirshfeld_moment_muB": 0.01}}, {"form": "in place of Si, 1.7 Å from the plane", "such_places_per_nm2": 0.65, "r²SCAN": {"site_without_the_guest": {"neighbours": "6 Co at a mean 2.40 Å and 5 Si at a mean 2.90 Å", "Voronoi_volume_A3": 14.6}, "guest_off_that_site_A": 0.5, "guest_to_neighbours_A": {"Co": [2.44, 2.56, 2.58, 2.61, 2.74, 2.99], "Si": [2.8, 3.01, 3.19, 3.28, 3.3, 3.35], "O": [3.25, 3.31, 3.64, 3.89]}, "guest_Voronoi_volume_A3": 18.1, "largest_move_of_the_host_A": 0.37, "guest_Bader_charge_e": 0.23, "guest_Hirshfeld_moment_muB": 0.01, "segregation_energy_eV": -2.28}}, {"form": "in place of Si, 1.5 Å from the plane (the roomiest site)", "such_places_per_nm2": 0.65, "r²SCAN": {"site_without_the_guest": {"neighbours": "4 Co at a mean 2.31 Å and 3 Si at a mean 2.68 Å", "Voronoi_volume_A3": 15.7}, "guest_off_that_site_A": 0.52, "guest_to_neighbours_A": {"Co": [2.43, 2.5, 2.57, 2.77], "Si": [2.85, 2.9, 3.15, 3.42], "O": [3.01, 3.33, 3.6]}, "guest_Voronoi_volume_A3": 19.6, "largest_move_of_the_host_A": 0.37, "guest_Bader_charge_e": 0.27, "guest_Hirshfeld_moment_muB": 0.04, "segregation_energy_eV": -2.22}}, {"form": "in place of Si, 0.6 Å from the plane", "such_places_per_nm2": 0.65, "r²SCAN": {"site_without_the_guest": {"neighbours": "1 O at a mean 1.87 Å, 5 Co at a mean 2.37 Å and 5 Si at a mean 2.75 Å", "Voronoi_volume_A3": 11.6}, "guest_off_that_site_A": 1.07, "guest_to_neighbours_A": {"Co": [2.48, 2.59, 2.59], "Si": [2.71, 3.13, 3.34], "O": [2.96, 3.19, 3.5, 3.62]}, "guest_Voronoi_volume_A3": 21.0, "largest_move_of_the_host_A": 1.44, "guest_Bader_charge_e": 0.28, "guest_Hirshfeld_moment_muB": 0.02, "segregation_energy_eV": -2.07}}, {"form": "in place of Si, 1.7 Å from the plane", "such_places_per_nm2": 0.65, "r²SCAN": {"site_without_the_guest": {"neighbours": "5 Co at a mean 2.38 Å and 5 Si at a mean 2.67 Å", "Voronoi_volume_A3": 14.5}, "guest_off_that_site_A": 0.56, "guest_to_neighbours_A": {"Co": [2.44, 2.54, 2.56, 2.77, 2.98], "Si": [2.61, 2.7, 2.98, 3.11, 3.17, 3.26], "O": [3.17, 3.24, 3.82]}, "guest_Voronoi_volume_A3": 18.6, "largest_move_of_the_host_A": 0.37, "guest_Bader_charge_e": 0.24, "guest_Hirshfeld_moment_muB": 0.0, "segregation_energy_eV": -1.91}}, {"form": "in place of Si, 1.3 Å from the plane", "such_places_per_nm2": 0.65, "r²SCAN": {"site_without_the_guest": {"neighbours": "5 Co at a mean 2.31 Å, 3 Si at a mean 2.58 Å and 2 O at a mean 3.05 Å", "Voronoi_volume_A3": 14.1}, "guest_off_that_site_A": 0.54, "guest_to_neighbours_A": {"Co": [2.39, 2.54, 2.56, 2.67, 2.83], "Si": [2.71, 2.76, 2.97, 3.18, 3.34], "O": [2.77, 3.11]}, "guest_Voronoi_volume_A3": 17.9, "largest_move_of_the_host_A": 0.32, "guest_Bader_charge_e": 0.22, "guest_Hirshfeld_moment_muB": 0.02, "segregation_energy_eV": -1.69}}, {"form": "in place of Si, 3.2 Å from the plane (the tightest site)", "such_places_per_nm2": 0.65, "r²SCAN": {"site_without_the_guest": {"neighbours": "8 Co at a mean 2.32 Å and 3 Si at a mean 2.66 Å", "Voronoi_volume_A3": 9.9}, "guest_to_neighbours_A": {"Co": [2.45, 2.46, 2.46, 2.47, 2.51, 2.55, 2.57, 2.58], "Si": [2.79, 2.82, 2.9, 3.17, 3.35]}, "guest_Voronoi_volume_A3": 12.5, "largest_move_of_the_host_A": 0.78, "guest_Bader_charge_e": 0.27, "guest_Hirshfeld_moment_muB": 0.04, "segregation_energy_eV": -0.48}}], "lowest_form": {"segregation_energy_eV": {"r²SCAN": -2.38, "PBEsol": -1.76, "RPBE": -1.78}, "agreement": "The methods agree on the sign. In r²SCAN, PBEsol and RPBE the interface binds the guest. They span 0.62 eV, or 26% of the largest."}, "cohesion": {"method": "The cell is parted between its two materials by 13 Å of vacuum, with a dipole correction, and relaxed. The change in the work of separation is the guest's energy on the faces less that in its lowest form at the interface (Rice and Wang's measure), so a positive one strengthens it and a negative one embrittles it. This is ideal brittle parting, with no plasticity, and it matters only as far as the guest gathers there. r²SCAN relaxed 5 of the potential's forms on the faces. The two materials stay joined at the cell's second interface.", "lab_check": "This sort missed its lab check, of the sign of a guest's effect on adhesion. With the guest in the lowest form that counted on either face, r²SCAN (in some cases r²SCAN+rVV10) had the right sign in 12 of 13 cases where it lowers a measured adhesion, and in 6 of 11 where it raises one (3 of 11 before we found values on oxides' faces unsound, and stopped counting them). With the guest kept on the wire's face those were 9 of 13 and 9 of 11. Most of the measurements are loose, and a bare face can be far more reactive than a real one.", "doubts": ["The bare oxygen-rich face is far more reactive than a real one, and the lowest way of pairing its oxygens wasn't searched for.", "Some of these results are doubtful; see the notes after them."], "with_the_guest_on_the_face_of_the_wire": {"form": "in place of Si, 0.3 Å beyond the outermost plane of the face of CoSi", "r²SCAN": {"site_without_the_guest": {"neighbours": "2 Si at a mean 2.37 Å and 3 Co at a mean 2.62 Å"}, "guest_off_that_site_A": 1.45, "guest_to_neighbours_A": {"Si": [2.55, 3.05], "Co": [2.59, 2.69, 2.88]}, "largest_move_of_the_host_A": 0.26, "guest_Bader_charge_e": 0.12, "guest_Hirshfeld_moment_muB": 0.09, "change_in_work_function_eV": -0.09, "segregation_energy_eV": -3.99}, "PBEsol": {"guest_Hirshfeld_moment_muB": 0.0}, "RPBE": {"guest_Hirshfeld_moment_muB": 0.02}, "change_in_work_of_separation_eV_per_guest": {"r²SCAN": -1.61, "PBEsol": -2.0, "RPBE": -1.89}, "at_this_coverage": {"r²SCAN": {"J_m2": -0.17, "percent_of_the_clean_work": -3.4}}, "agreement": "The methods agree on the sign. In r²SCAN, PBEsol and RPBE it lowers the work of this parting, which may not be the easiest. They span 0.39 eV, or 19% of the largest."}, "with_the_guest_on_the_face_of_the_other_material": "No value is given. That parting may be the easier one.", "notes_on_the_results": {"doubts": ["In r²SCAN, PBEsol and RPBE, on the faces, the cell without the guest is magnetic, and the guest can change its moments.", "The clean CoSi parts more easily within itself, so this isn't where the joint would break, and its own atoms may also gain by staying on the other face.", "So its faces are metastable, and the value of a guest that disturbs them is unsure by up to about 1.7 eV."]}}, "structure": {"about": "The lowest form at the interface, relaxed in r²SCAN, in Å, from the guest outwards. The interface is normal to z.", "cell": [[8.764, 0.0, 0.0], [-4.382, 17.529, 0.0], [0.449, 0.479, 22.386]], "atoms": "Sb 0.00 0.00 0.00; Co -2.14 -0.11 -1.28; Co -0.82 -2.33 -0.32; Co 1.29 2.04 -0.90; Co 2.34 -0.21 -1.18; Co 0.10 -1.04 -2.45; Si -0.72 1.22 -2.44; Si 1.38 -2.38 -1.03; O 1.32 1.54 2.19; O -1.20 -2.53 1.58; Si -0.45 3.29 -0.02; Si 2.75 1.50 1.46; O -0.73 3.02 1.60; Si 0.02 2.26 2.81; Si -2.95 1.98 -0.99; O -0.87 1.10 3.49; Co 1.37 1.10 -3.36; Si -2.94 -2.37 -1.12; O 0.96 -2.29 3.22; Si -0.15 -3.24 2.51; Si -2.15 -1.02 -3.34; Si 2.24 -1.03 -3.29; Co 3.60 1.96 -0.38; Si -0.74 -3.18 -2.52; Co 0.01 3.38 -2.42; Si -4.24 -0.11 -0.30; Co 3.53 -2.47 -0.24; O 3.55 0.74 2.65; Si 3.57 1.16 -2.48; Si 0.08 -4.49 -0.25; O 0.79 -4.23 1.47; O -3.02 -0.34 3.39; Si 0.03 -0.18 -4.68; Co -3.07 1.13 -3.36; O 4.51 -1.10 1.11; Si 2.46 -4.02 0.98; Si -1.99 0.38 4.39; Co -2.15 4.24 -1.09; Co 1.40 -3.26 -3.36; Co 2.52 4.26 -0.85; Si 2.21 3.34 -3.05; Co -2.04 -4.47 -1.22; Co -0.82 2.06 -4.61; O 0.60 3.26 3.93; Si 4.35 -0.66 2.69; Si -2.17 3.37 -3.25; Co 4.47 -1.10 -2.42; Co 2.28 -4.54 -1.17; Si 2.15 -2.09 4.29; Co -0.81 -2.33 -4.66; O 3.53 -1.78 3.49; Si 3.60 -3.22 -2.52; Co 0.31 5.42 -0.68; O -1.40 -0.82 5.28; Si -4.07 3.79 0.22; Co -3.01 -3.27 -3.39; O 1.80 -0.84 5.25; O -0.79 -4.24 3.59; O -3.77 3.86 1.86; Co -4.29 3.31 -2.42; Co -2.10 -0.14 -5.55; Co 0.15 -5.39 -2.52; Si 1.41 2.01 -5.47; O 2.40 1.73 5.21; Co 2.29 -0.10 -5.56; O 3.12 -4.56 2.37; O 0.76 5.72 1.69; Si 2.01 3.21 4.72; Si -0.82 5.48 -2.63; Co 3.51 2.09 -4.58; Si 1.43 -2.39 -5.51; O 3.20 3.71 3.75; O -2.65 1.50 5.37; Si 2.21 5.72 0.86; Si 0.07 4.20 -4.64; Co 3.56 -2.33 -4.65; Si -4.34 -0.20 -4.67; Si 4.59 -4.44 -0.53; Si 2.06 0.46 6.15; Si -2.95 2.01 -5.46; Si 0.07 -4.55 -4.71; Co 1.39 5.53 -3.26; Co -1.02 -6.50 -0.61; O 2.35 -3.43 5.16; Si -2.11 -5.43 -3.27; O -1.87 3.99 5.01; Si -2.95 -2.39 -5.51; Si 2.26 -5.42 -3.32; Si -2.04 -4.59 4.54; O -2.31 -3.34 5.52; Si -2.03 -1.94 6.27; Co 0.14 -1.05 -6.82; Si 1.27 -6.74 -0.93; Si -1.98 6.58 -0.83; O 0.71 0.82 6.96; Si -0.79 1.19 -6.92; O -1.10 6.07 3.47; Co -3.04 5.54 -3.28; Si -2.34 2.90 6.13; Si -4.62 4.73 2.92; Co -4.11 5.92 -0.60; Co -2.09 4.26 -5.51; Co 2.30 4.24 -5.50; Co 2.32 6.87 -1.00; Si 0.04 6.83 2.65; Si -2.18 5.50 4.53; Si -2.49 -6.96 0.95; Co -2.06 -4.53 -5.60; Co 4.51 -5.45 -2.50; O 1.79 4.17 5.98; Co 2.31 -4.52 -5.57; Co 0.13 3.31 -6.78; Co 3.60 -6.66 -0.24; Si 4.22 -5.62 2.89; Si -4.33 4.22 -4.62; Si -0.76 -3.19 -6.92; O -3.64 5.54 3.87; O -1.13 2.71 7.20; O -0.95 -2.15 7.45; O -3.44 -1.43 6.86; O -1.72 -7.27 2.38; Si 3.61 1.19 -6.86; O 3.27 0.20 7.18; Si 4.44 -4.58 -4.70; O 0.87 -7.22 3.16; Co 1.35 1.12 -7.78; Co 0.07 7.66 -2.23; Si 1.99 -4.60 6.21; Co -0.83 6.48 -4.61; Si -5.22 5.55 -2.49; Si -0.79 -7.63 -2.49; Si -2.16 -1.00 -7.71; O 4.85 -6.28 1.53; Co -4.26 -1.05 -6.81; Si 2.27 -0.98 -7.74; O -0.51 7.95 1.61; O 5.36 -4.86 3.72; O -1.65 -5.94 5.33; Si -0.05 1.79 7.99; Co -0.83 -6.69 -4.65; O 1.66 -5.97 5.41; O 0.66 -4.22 7.04; O -5.52 5.81 2.13; Co -3.01 1.18 -7.66; Si 3.62 -3.18 -6.90; Co 1.35 -7.62 -3.36; O 1.08 7.56 3.64; O 3.46 -6.78 3.71; Co 1.39 -3.23 -7.72; Si 1.43 6.40 -5.39; Si -0.25 8.49 0.06; O -3.70 3.40 6.85; Si 2.00 -7.12 4.33; Si -0.37 -8.14 2.66; Co -4.28 3.33 -6.74; Si -2.16 3.36 -7.68; Si 2.24 3.41 -7.66; Si 2.24 7.78 -3.13; Si -2.15 7.77 -3.22; Co 0.16 -5.44 -6.82; Si 0.05 -3.21 8.14; Si 3.73 -7.58 -2.40; Si 1.45 -6.75 -5.49; Si -0.78 5.57 -6.81; Si -2.97 6.40 -5.44; Co -3.01 -3.24 -7.74; Co 3.59 -6.73 -4.61; Si 2.14 5.61 6.60; O -2.26 6.43 5.83; O 2.70 6.60 5.46; Co 2.28 -8.73 -1.19; Si 4.40 -0.66 7.94; O -0.84 0.85 9.04; Si 0.08 -0.18 -9.13; Co -4.29 7.76 -2.35; O 3.27 -4.73 7.19; O 1.24 -2.40 8.84; O 1.03 2.71 8.79; Co -0.82 -2.31 -9.01; Co -0.71 2.13 -9.09; O -3.45 0.39 8.77; Si 2.29 7.92 4.64; Co -5.21 6.46 -4.58; Co 1.37 5.56 -7.60; O 0.80 6.25 7.19; Si -2.15 -5.38 -7.77; Si 2.28 -5.35 -7.76; O -4.39 8.56 1.31; Si 0.04 8.58 -4.60; Si -2.20 -7.04 6.38; Co 3.48 2.06 -8.92; Co 4.51 -5.44 -6.84; O 3.75 -1.71 8.97; Si -4.95 8.53 -0.26; Co -3.04 5.54 -7.65; Co -2.06 0.05 -9.73; Co 3.66 -2.24 -9.01; Si 0.08 4.31 -9.01; Si -4.31 -0.10 -9.10; Si -2.26 0.71 9.79; O -0.84 -4.04 9.21; Si -4.37 4.20 8.10; O 2.09 -8.56 5.03; Co 5.79 -7.65 -3.38; Si -5.15 5.58 -6.82; Si 1.36 -2.29 -9.87; O 3.63 3.11 9.04; Co 0.15 7.72 -6.74; Co 6.02 -8.27 -0.84; Si -0.75 -7.58 -6.89; Si 0.09 -4.55 -9.20; Co 2.33 -0.15 -10.07; Si 1.38 2.30 -10.04; Si 2.52 -2.31 9.84; Si -2.40 7.96 6.29; Si 5.81 -6.75 -5.50; O -1.02 -7.30 7.44; Si 2.25 2.90 9.84; O -5.14 8.37 3.85; Co -2.07 -8.87 -5.51; O -3.20 4.96 8.87; Si -4.33 8.57 -4.62; Co 2.31 -8.87 -5.53; Si 4.35 -5.54 8.08; Co -2.08 4.39 -9.65; O -5.45 5.33 7.68; Si 3.62 -7.56 -6.90; Si -0.10 7.28 8.07; Si -2.94 -2.13 -10.26; Co 2.28 4.38 -9.72; Si -4.30 4.16 -9.12; O 5.25 -6.44 7.09; Co 1.40 -7.59 -7.76; Si -2.28 -4.14 9.91; O -1.11 8.21 7.23; Co -0.80 6.45 -8.86; O -2.58 2.14 10.51; Co -2.10 -4.41 -9.90; Co 2.29 -4.34 -9.90; O -0.94 6.33 9.06; Si 4.43 -4.55 -9.10; Co -4.24 7.73 -6.77; Si -2.14 7.79 -7.68; O -2.10 -0.41 10.95; Co -0.76 -6.69 -8.94; O 2.09 -1.15 10.97; Si -2.15 2.49 -10.76; O 5.33 -4.49 8.86; O 2.22 1.69 10.99; O -3.82 8.12 7.04; O -2.55 -2.86 10.88; Si -2.13 5.62 9.85; O 2.84 -3.66 10.60; O 1.27 -7.60 8.69; Si -0.02 -8.36 8.14; O -1.44 4.40 10.73; O 3.61 -6.48 9.13; O 1.93 4.04 10.96; O 6.18 -8.41 5.62; Co 3.64 -6.71 -9.07; Si 1.49 6.51 -9.94; Si 1.46 -6.57 -10.00; O 0.90 8.36 8.71; Co -5.15 6.47 -8.89; Co 5.76 -7.58 -7.71; Si -2.96 6.52 -9.95; Si 0.07 8.52 -9.01; Si 2.36 -7.24 9.84; O -2.09 -5.29 11.09; O 1.54 -6.20 10.79; Si -6.49 7.78 -7.64; Si 0.09 -8.94 -9.17; O -2.84 6.66 10.84; O 1.74 7.10 10.80; Si 1.99 8.41 9.88; Co -2.09 -8.83 -9.68; Co 2.30 -8.84 -9.84; O -5.27 8.40 9.27; Si 5.54 -7.05 -10.40; O 2.90 -8.47 10.70; O 6.19 -7.76 10.76"}, "notes_on_the_results": {"doubts": ["r²SCAN gives CoSi moments here that are probably that functional's error, and which have moved its values at such interfaces by up to about 30%. So the other methods are the better guide.", "A form that counts at the interface moves three or more of the host's atoms by over 0.6 Å in this narrow cell, so its energy may depend on the coverage. ", "In r²SCAN, PBEsol and RPBE, at the interface, the cell without the guest is magnetic, which may be an artefact."]}, "run_times": ["relaxations with the learned potential PET-MAD, which propose the guest's sites, 3 runs (128 to 281 atoms): 85 to 2,357 s each on 16 vCPUs (AMD EPYC, Intel Xeon).", "r²SCAN relaxation, 2 runs (128 atoms): 102 to 108 s each on 8 vCPUs (AMD EPYC).", "r²SCAN single point, with a search for lower electronic states, in the DFT code, 4 runs (128 to 281 atoms): 33 to 675 s each on one H200.", "r²SCAN single point, with a search for lower electronic states, in the DFT code (128 atoms): 355 s on 16 vCPUs (AMD EPYC).", "PBEsol stresses of the perfect crystal, for its lattice, in the DFT code (8 atoms): 11 s on 16 vCPUs (AMD EPYC).", "PBEsol single point, with a search for lower electronic states, in the DFT code (128 atoms): 193 s on 16 vCPUs (AMD EPYC).", "PBEsol single point, with a search for lower electronic states, in the DFT code, 2 runs (128 to 281 atoms): 22 to 103 s each on one H200.", "RPBE stresses of the perfect crystal, for its lattice, in the DFT code (8 atoms): 11 s on 16 vCPUs (AMD EPYC).", "RPBE single point, with a search for lower electronic states, in the DFT code (128 atoms): 876 s on 16 vCPUs (Intel Xeon).", "RPBE single point, with a search for lower electronic states, in the DFT code, 4 runs (128 to 281 atoms): 27 to 146 s each on one H100.", "r²SCAN relaxation, 3 runs (281 atoms): 24 to 123 s each on one H200.", "r²SCAN relaxation, 17 runs (281 atoms): 331 to 11,412 s each on 16 vCPUs (AMD EPYC, AMD EPYC 9755, Intel Xeon, Intel Xeon 6975P-C).", "r²SCAN relaxation, in which at least one calculation stopped for want of memory: 3,009 s on 16 vCPUs (AMD EPYC).", "r²SCAN single point, with a search for lower electronic states, in the DFT code, 17 runs (281 atoms): 79 to 289 s each on one H100.", "PBEsol single point, with a search for lower electronic states, in the DFT code, 4 runs (281 atoms): 56 to 106 s each on one H100.", "RPBE single point, with a search for lower electronic states, in the DFT code, 2 runs (281 atoms): 36 to 115 s each on one H200.", "r²SCAN relaxation, 7 runs (281 atoms): 63 to 122 s each on one H100."]}